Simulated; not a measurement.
{"series": "Guests put into the same voids of amorphous Ni₅₅W₄₅, in which only the guest changes", "guest": "Y", "host": "amorphous Ni₅₅W₄₅", "what": "One extra Y atom, put in turn into each cell's roomiest void and the roomiest that lies 4.5 Å or more from that, and the lowest way that was found out of the place in which it comes to rest. That can be the site of a host atom, which it has pushed away. These are single hops, often uphill or with neighbours moving too, and not a path across the film.", "method": "Plane-wave PAW DFT in our DFT code, in neutral cells at the host's own lattice, with a Gaussian smearing of 0.1 eV and no vibrational terms. r²SCAN relaxed the atoms to about 0.025 eV/Å, and ran climbing-image elastic bands to 0.06, at the one k-point (¼, ¼, ¼) and without the program's default test that a top has only one unstable direction. Its energies are single points with a search for lower electronic states, on a shifted 2×2×2 mesh, with a smooth cutoff centred on 510 eV, and are extrapolated to no smearing. PBEsol and RPBE have the same structures, scaled to the host's volume in that functional, with no relaxation or search of their own, so a very low barrier can come out negative. They start from r²SCAN's state, or for a foreign guest from V to Ni afresh, with a moment on it.", "search": "The learned potential PET-MAD-S 1.6 let the guest fall, up to six times, to any lower state that it found within 2 Å or behind a barrier under 0.3 eV. It then pulled it in up to 16 directions until it rested in a well 2 Å or more away, and relaxed up to six of those paths. r²SCAN ran up to four of the lowest. From r²SCAN's start, another learned potential then made bands to up to 32 points around the guest, and r²SCAN ran up to three of the lowest. Where r²SCAN met a lower start, both searches proposed again from there, for up to six rounds in all. r²SCAN's lowest band from the last start that moves the guest 1.8 Å or more is given, with any that ends in a well preferred.", "definitions": "The solution energy is the cell's with the guest, less the host's and that of an atom of the guest's element. Where the host relaxed to a lower state once the guest was taken out, that state is the reference (host_settled_by_eV). The barrier is the path's top over its start, and the top over the element is the sum of those two. Any settling of the glass along the path counts in its top and end. An element's reference is its crystal, relaxed in each functional: hexagonal close-packed Y (μB an atom: 0.7 in r²SCAN, though the real metal is no magnet). A rate is (kT/h) exp(−barrier/kT), with that prefactor assumed, for a guest that is already at the start. It ignores the hop back, and so is no rate of diffusion. Neighbours lie within 0.45 Å of the sum of the two covalent radii. Charges and volumes are Bader's, and are null where the program warned of unstable basins at or beside the guest, and for Be, whose charges proved erratic. Moments are Hirshfeld's, and in a host that is otherwise no magnet a small one on the cell alone may be an artefact. atoms_near lists those within 3.6 Å of the guest, by their x, y and z from it in Å. band is at the one k-point, and gives each image's distance of the guest from its start in Å, and its energy in eV. Of the other bands, an unfinished one was usually stopped as too high, so its top is no saddle, and one to no well ends under 0.05 eV below its top. band's_warnings are the program's own codes. estimated_change_at_a_relaxed_volume_eV comes from the pressures and the bulk modulus, and isn't included in any value.", "lab_check": "This missed its check. In 16 scored cases in glasses of metals alone, the main method's mean barrier was on average 48% from the measured activation energy of diffusion (Hahn et al., 1987; Dörner and Mehrer, 1991; Sharma et al., 1994; Faupel et al., 2003; Rigoni et al., 2024), and too low in all, where our mark was 20%. So these single hops' barriers and rates shouldn't be taken for those of long-range diffusion. Changes between guests in one glass were off by a mean of 0.18 eV, or 65% of their measured size, and 8 of the 8 over 0.3 eV had the right sign. Ag's mean barrier in CuZr was 32% over a doubtful measurement that we had set aside beforehand. No solution energy was checked.", "known_errors": "Sites differ, so in nitrides and carbides a case's mean solution energy has a standard error of about 0.24 eV (34% of its typical size), and its mean barrier one of 0.23 eV (18%). In other hosts those are 0.16 eV (26%) and 0.18 eV (16%). A missed path leaves a barrier too high, and a missed site leaves a solution energy too high and usually its barrier too low. A settling of the glass that no run exposed counts as binding, and leaves a solution energy too low. The later rounds of the search lowered the first round's top by over 0.1 eV in 161 of 791 voids. In 5% of hops the motion across the top is chiefly the host's, so the barrier of the guest's own step may differ. In 15 cases, a search twice as hard from another seed moved 90 solution energies by a mean of 0.24 eV (31% of their mean size): 22 down and 14 up by over 0.1 eV, and at worst by 2.0. It moved 88 barriers by a mean of 0.29 eV (22% of their mean size): 22 down and 24 up by over 0.1 eV, and at worst by 2.5. It moved those 15 cases' mean barriers by a mean of 0.16 eV (12% of their mean size). Going from the one k-point to the mesh moved 1309 barriers of voids and vacancies by a mean of 0.05 eV (5% of their mean size), and a 3×3×3 mesh then moved 16 voids' barriers by a mean of 0.02 eV (1% of their mean size). VASP's r²SCAN, on the same structures, differed from 23 barriers by a mean of 0.005 eV (0.5% of their mean size). The test of a top's order left 13 voids' barriers unchanged, 12 of them in metallic glasses. Three more, in trial cells of nitrides, gave no comparison, as the repeat found a lower start. No larger cell was tried.", "the_host": {"cells": "3 periodic cells with no surface, chosen from four or five for a low energy and no strong Bragg peak, though so small a cell can be partly ordered or demixed. Learned potentials quenched them from the melt (NEP89, under 1 GPa, at about 2 and 30 K/ps; PET-MAD-S 1.6 at about 60 K/ps). The learned PET-MAD-S 1.6 annealed each briefly and kept whichever of 520 or more local disturbances, swaps of unlike atoms among them, lowered it, and r²SCAN relaxed it to about zero stress. Such a glass can still settle further, and a deposited film can be more porous, less pure or crystalline.", "atoms_in_a_cell": {"Ni": 55, "W": 45}, "in_r²SCAN_without_spin": {"density_g_cm3": 14.75, "one_cell's_rough_bulk_modulus_GPa": 280, "states_at_the_Fermi_level_per_eV_and_atom": 0.85, "mean_Bader_charges_e": {"Ni": -0.38, "W": 0.46}}}, "over_the_voids": {"solution_energy_eV": {"count": 6, "mean": {"r²SCAN": 0.8, "PBEsol": 0.7, "RPBE": 0.72}, "r²SCAN's_range": [0.16, 1.89], "r²SCAN's_standard_error": 0.29, "methods'_agreement_beyond_0.05_eV": {"on_each_member's_sign": {"agree": 5, "disagree": 1}, "on_each_pair's_order": {"agree": 14, "disagree": 1}}}, "barrier_eV": {"count": 6, "mean": {"r²SCAN": 2.31, "PBEsol": 2.36, "RPBE": 2.15}, "r²SCAN's_range": [1.65, 3.14], "r²SCAN's_standard_error": 0.26, "methods'_agreement_beyond_0.05_eV": {"on_each_member's_sign": {"agree": 6, "disagree": 0}, "on_each_pair's_order": {"agree": 13, "disagree": 1, "too_close_to_tell": 1}}}, "top_over_the_element_eV": {"count": 6, "mean": {"r²SCAN": 3.11, "PBEsol": 3.06, "RPBE": 2.86}, "r²SCAN's_range": [2.48, 3.65], "r²SCAN's_standard_error": 0.16, "methods'_agreement_beyond_0.05_eV": {"on_each_member's_sign": {"agree": 6, "disagree": 0}, "on_each_pair's_order": {"agree": 14, "disagree": 1}}}}, "voids": [{"cell": 1, "took_the_site_of_a_host_atom": "W", "solution_energy_eV": {"r²SCAN": 0.21, "PBEsol": 0.17, "RPBE": 0.13}, "barrier_eV": {"r²SCAN": 2.81, "PBEsol": 2.78, "RPBE": 2.68}, "top_over_the_element_eV": {"r²SCAN": 3.02, "PBEsol": 2.95, "RPBE": 2.81}, "end_over_start_eV": {"r²SCAN": 2.55, "PBEsol": 2.51, "RPBE": 2.42}, "log10_of_the_hop's_rate_per_s": {"100 °C": {"r²SCAN": -25.0, "PBEsol": -24.7, "RPBE": -23.3, "spread": 1.7}, "400 °C": {"r²SCAN": -7.9, "PBEsol": -7.7, "RPBE": -6.9, "spread": 1.0}}, "in_r²SCAN": {"start's_distance_from_the_void_Å": 1.6, "at_the_start": {"neighbours": {"Ni": {"count": 9, "shortest_Å": 2.48, "mean_Å": 2.8}, "W": {"count": 10, "shortest_Å": 2.93, "mean_Å": 3.4}}, "charge_e": 1.59, "volume_Å³": 12.8, "moment_μB": 0.0, "atoms_near": "Ni -0.53 -0.02 2.42; Ni -2.50 -0.44 -0.26; Ni 2.22 -0.68 1.28; Ni 2.40 1.31 -0.14; Ni 0.17 -2.15 1.69; Ni 0.63 -0.09 -2.68; W 0.53 2.36 -1.65; Ni 2.63 -0.85 -1.11; Ni -1.43 2.64 0.03; W -1.75 1.20 -2.29; W 0.82 -2.46 -1.79; W -1.60 -1.67 -2.31; Ni -2.71 0.91 1.75; W 1.73 1.67 2.39; W -1.08 -3.35 -0.15; W -2.42 -1.73 1.90"}, "host_atoms_displaced_over_1_Å_at_the_start": {"Ni": 5, "W": 2}, "rise_in_the_cell's_pressure_on_insertion_GPa": 5.38, "estimated_change_at_a_relaxed_volume_eV": {"solution_energy": -0.42, "barrier": -0.1}, "at_the_top": {"neighbours": {"Ni": {"count": 9, "shortest_Å": 2.55, "mean_Å": 2.93}, "W": {"count": 7, "shortest_Å": 2.87, "mean_Å": 3.1}}, "charge_e": 1.46, "volume_Å³": 12.8, "moment_μB": 0.0, "cell's_moment_μB": 1.4, "atoms_near": "Ni -1.65 1.65 -1.02; Ni 0.05 -1.60 2.06; Ni -1.29 -2.27 -0.38; Ni 1.82 -1.91 0.47; Ni 2.71 -0.16 -0.60; W -1.09 -0.44 -2.62; W -0.41 0.88 2.72; W 1.93 2.19 0.21; W 1.20 1.08 -2.46; Ni -2.24 -0.74 1.82; W -3.07 -0.11 -0.39; W 2.36 0.19 2.07; Ni -0.54 3.00 1.03; Ni 1.43 -1.51 -2.71; Ni 0.12 3.26 -1.21"}, "moving_most_across_the_top": "Ni, 2.5 Å from the guest", "at_the_end": {"neighbours": {"Ni": {"count": 9, "shortest_Å": 2.65, "mean_Å": 2.93}, "W": {"count": 8, "shortest_Å": 2.85, "mean_Å": 3.15}}, "charge_e": 1.49, "volume_Å³": 12.9, "moment_μB": 0.0}, "jump_Å": 2.12, "neighbours_left_behind": 7, "other_atoms_that_moved_over_1_Å": ["Ni 1.9", "Ni 1.7", "Ni 1.4", "Ni 1.1", "Ni 1.0", "Ni 1.0"], "band": [[0.0, 0.0], [0.1, 0.16], [0.1, 0.43], [0.2, 0.5], [0.5, 0.98], [0.8, 1.55], [1.1, 2.24], [1.4, 2.59], [1.7, 2.7], [2.0, 2.56], [2.1, 2.48]], "other_bands'_tops_eV": ["3.20 (unfinished)"], "moved_with_spin": false, "rise_in_the_cell's_pressure_from_start_to_top_GPa": 0.59}}, {"cell": 1, "took_the_site_of_a_host_atom": "W", "solution_energy_eV": {"r²SCAN": 1.36, "PBEsol": 1.27, "RPBE": 1.05}, "barrier_eV": {"r²SCAN": 1.85, "PBEsol": 1.83, "RPBE": 1.86}, "top_over_the_element_eV": {"r²SCAN": 3.21, "PBEsol": 3.1, "RPBE": 2.91}, "end_over_start_eV": {"r²SCAN": 1.25, "PBEsol": 1.12, "RPBE": 1.36}, "log10_of_the_hop's_rate_per_s": {"100 °C": {"r²SCAN": -12.1, "PBEsol": -11.8, "RPBE": -12.2, "spread": 0.4}, "400 °C": {"r²SCAN": -0.7, "PBEsol": -0.5, "RPBE": -0.8, "spread": 0.3}}, "in_r²SCAN": {"start's_distance_from_the_void_Å": 2.6, "at_the_start": {"neighbours": {"Ni": {"count": 8, "shortest_Å": 2.51, "mean_Å": 2.77}, "W": {"count": 7, "shortest_Å": 2.88, "mean_Å": 3.14}}, "charge_e": 1.47, "volume_Å³": 12.8, "moment_μB": 0.0, "atoms_near": "Ni 2.42 0.17 -0.62; Ni 0.05 2.15 -1.30; Ni -1.44 -1.00 2.03; Ni -0.52 -2.00 -1.71; Ni -2.51 -1.07 -0.27; Ni -1.38 0.11 -2.47; W 1.31 -1.54 2.04; Ni 1.75 -2.24 -0.73; W -2.01 1.50 1.56; W 1.13 -0.06 -2.86; W -0.63 -2.96 0.75; W 0.53 2.61 1.63; Ni 2.62 1.06 1.70; W 0.41 0.49 3.31; W -2.46 2.07 -1.26"}, "host_atoms_displaced_over_1_Å_at_the_start": {"Ni": 9, "W": 4}, "rise_in_the_cell's_pressure_on_insertion_GPa": 5.76, "estimated_change_at_a_relaxed_volume_eV": {"solution_energy": -0.49, "barrier": -0.1}, "at_the_top": {"neighbours": {"Ni": {"count": 8, "shortest_Å": 2.52, "mean_Å": 2.78}, "W": {"count": 8, "shortest_Å": 2.77, "mean_Å": 3.21}}, "charge_e": 1.49, "volume_Å³": 12.8, "moment_μB": 0.0, "atoms_near": "Ni 1.34 -1.49 -1.53; Ni 0.59 -0.27 2.44; Ni 0.47 0.63 -2.43; Ni -0.97 -2.43 -0.52; W -0.05 2.16 1.73; Ni -2.30 1.64 0.66; Ni -1.74 0.08 2.37; W 1.18 -2.53 1.03; Ni 1.67 2.39 -0.83; W -2.53 0.58 -1.61; W -0.76 2.71 -1.23; Ni -1.13 -2.11 1.95; W -0.91 -1.40 -2.75; W -3.13 -1.13 0.47; W 2.93 -0.40 1.60"}, "moving_most_across_the_top": "Ni, 5.7 Å from the guest", "at_the_end": {"neighbours": {"Ni": {"count": 8, "shortest_Å": 2.56, "mean_Å": 2.78}, "W": {"count": 7, "shortest_Å": 2.78, "mean_Å": 3.01}}, "charge_e": 1.45, "volume_Å³": 12.4, "moment_μB": 0.0}, "jump_Å": 2.38, "neighbours_left_behind": 6, "other_atoms_that_moved_over_1_Å": ["Ni 2.2", "W 1.7", "Ni 1.7", "Ni 1.6"], "band": [[0.0, 0.0], [0.2, 0.17], [0.4, 0.66], [0.6, 1.18], [0.9, 1.37], [1.3, 1.44], [1.7, 1.61], [1.9, 1.81], [2.1, 1.64], [2.2, 1.34], [2.4, 1.2]], "moved_with_spin": false, "rise_in_the_cell's_pressure_from_start_to_top_GPa": 0.55}}, {"cell": 2, "took_the_site_of_a_host_atom": "Ni", "solution_energy_eV": {"r²SCAN": 0.83, "PBEsol": 0.6, "RPBE": 0.71}, "barrier_eV": {"r²SCAN": 1.65, "PBEsol": 1.84, "RPBE": 1.67}, "top_over_the_element_eV": {"r²SCAN": 2.48, "PBEsol": 2.43, "RPBE": 2.38}, "end_over_start_eV": {"r²SCAN": 1.52, "PBEsol": 1.79, "RPBE": 1.61}, "log10_of_the_hop's_rate_per_s": {"100 °C": {"r²SCAN": -9.4, "PBEsol": -11.9, "RPBE": -9.6, "spread": 2.5}, "400 °C": {"r²SCAN": 0.8, "PBEsol": -0.6, "RPBE": 0.7, "spread": 1.4}}, "in_r²SCAN": {"start's_distance_from_the_void_Å": 1.3, "at_the_start": {"neighbours": {"Ni": {"count": 6, "shortest_Å": 2.47, "mean_Å": 2.71}, "W": {"count": 10, "shortest_Å": 2.74, "mean_Å": 3.14}}, "charge_e": 1.4, "volume_Å³": 12.4, "moment_μB": 0.0, "atoms_near": "Ni -1.87 0.19 1.60; Ni -1.83 -1.96 -0.26; Ni 0.46 -2.55 0.75; Ni -2.57 0.30 -0.84; Ni -0.90 1.85 -1.81; W 0.45 1.62 2.17; W 2.53 -1.21 0.12; W 1.40 0.48 -2.45; W -1.11 -0.59 -2.65; Ni 2.61 1.37 0.11; W -1.71 2.58 0.46; W 0.36 -2.61 -1.70; W 0.94 3.06 -0.31; W 0.85 -1.12 2.92"}, "host_atoms_displaced_over_1_Å_at_the_start": {"Ni": 1}, "rise_in_the_cell's_pressure_on_insertion_GPa": 4.49, "estimated_change_at_a_relaxed_volume_eV": {"solution_energy": -0.3, "barrier": -0.23}, "at_the_top": {"neighbours": {"Ni": {"count": 9, "shortest_Å": 2.51, "mean_Å": 2.87}, "W": {"count": 9, "shortest_Å": 2.8, "mean_Å": 3.4}}, "charge_e": 1.53, "volume_Å³": 13.1, "moment_μB": 0.0, "atoms_near": "Ni -0.81 -1.96 -1.34; Ni 0.59 2.32 -0.91; Ni -0.14 -2.42 1.08; Ni -0.17 -0.37 2.66; W -0.06 2.27 1.63; Ni -2.79 -0.39 -0.24; W 1.80 -1.93 -1.04; Ni -1.09 1.32 -2.29; Ni -2.01 2.07 -0.11; W 3.07 0.38 -1.09; W -2.36 0.92 2.15; Ni 1.88 -1.70 2.26; Ni -2.25 -1.48 2.08; W 1.36 0.96 -3.15"}, "moving_most_across_the_top": "Ni, 2.5 Å from the guest", "at_the_end": {"neighbours": {"Ni": {"count": 10, "shortest_Å": 2.56, "mean_Å": 2.87}, "W": {"count": 9, "shortest_Å": 2.9, "mean_Å": 3.47}}, "charge_e": 1.63, "volume_Å³": 13.3, "moment_μB": 0.0}, "jump_Å": 2.02, "neighbours_left_behind": 6, "other_atoms_that_moved_over_1_Å": ["Ni 2.9", "W 1.9", "Ni 1.4", "W 1.3"], "band": [[0.0, 0.0], [0.1, 0.52], [0.1, 0.89], [0.3, 1.2], [1.0, 1.46], [1.4, 1.21], [1.7, 1.29], [2.0, 1.72], [2.3, 1.33], [2.1, 1.59], [2.0, 1.55]], "band's_warnings": ["neb_end_point"], "other_bands'_tops_eV": ["2.63"], "moved_with_spin": false, "rise_in_the_cell's_pressure_from_start_to_top_GPa": 1.48}}, {"cell": 2, "took_the_site_of_a_host_atom": "Ni", "solution_energy_eV": {"r²SCAN": 0.16, "PBEsol": -0.06, "RPBE": 0.27}, "barrier_eV": {"r²SCAN": 3.14, "PBEsol": 3.33, "RPBE": 2.9}, "top_over_the_element_eV": {"r²SCAN": 3.3, "PBEsol": 3.27, "RPBE": 3.17}, "end_over_start_eV": {"r²SCAN": 3.02, "PBEsol": 3.26, "RPBE": 2.69}, "log10_of_the_hop's_rate_per_s": {"100 °C": {"r²SCAN": -29.6, "PBEsol": -32.1, "RPBE": -26.3, "spread": 5.8}, "400 °C": {"r²SCAN": -10.4, "PBEsol": -11.8, "RPBE": -8.6, "spread": 3.2}}, "in_r²SCAN": {"start's_distance_from_the_void_Å": 5.1, "at_the_start": {"neighbours": {"Ni": {"count": 6, "shortest_Å": 2.56, "mean_Å": 2.69}, "W": {"count": 10, "shortest_Å": 2.72, "mean_Å": 3.21}}, "charge_e": 1.39, "volume_Å³": 12.5, "moment_μB": 0.0, "atoms_near": "Ni 2.16 -1.38 0.01; Ni 1.92 0.78 1.51; Ni 0.48 -2.12 1.61; W -0.36 -2.54 -0.90; Ni -2.42 0.46 1.19; W -0.51 2.30 1.41; Ni 2.34 0.87 -1.16; W -1.75 1.79 -1.14; Ni 1.19 -1.04 -2.31; W -2.75 -1.24 -0.92; W -2.00 -2.10 1.52; W 0.59 1.23 -3.03; W -1.28 -0.63 -3.03; W 0.68 3.11 -1.23; W -0.66 -0.29 3.36"}, "host_atoms_displaced_over_1_Å_at_the_start": {"Ni": 3, "W": 2}, "rise_in_the_cell's_pressure_on_insertion_GPa": 4.13, "estimated_change_at_a_relaxed_volume_eV": {"solution_energy": -0.25, "barrier": -0.36}, "at_the_top": {"neighbours": {"Ni": {"count": 8, "shortest_Å": 2.41, "mean_Å": 2.93}, "W": {"count": 9, "shortest_Å": 2.65, "mean_Å": 3.35}}, "charge_e": 1.4, "volume_Å³": 13.4, "moment_μB": 0.0, "atoms_near": "Ni 1.97 0.83 -1.11; Ni 0.23 -2.42 -0.59; W -0.95 -1.62 1.86; W -0.70 2.24 -1.28; Ni -0.07 2.12 1.68; Ni 1.72 -0.79 2.08; Ni -2.59 0.33 -1.15; W 2.78 -1.47 -0.09; Ni 1.67 -1.42 -2.26; W -2.20 -2.36 -0.67; W -2.69 1.53 1.20; W 1.74 2.84 0.24; Ni -3.24 -0.86 0.95; Ni -0.67 0.75 3.39"}, "moving_most_across_the_top": "the guest", "at_the_end": {"neighbours": {"Ni": {"count": 7, "shortest_Å": 2.57, "mean_Å": 2.83}, "W": {"count": 11, "shortest_Å": 2.73, "mean_Å": 3.35}}, "charge_e": 1.54, "volume_Å³": 13.3, "moment_μB": 0.0}, "jump_Å": 3.19, "neighbours_left_behind": 9, "other_atoms_that_moved_over_1_Å": ["W 1.9", "Ni 1.4", "Ni 1.2", "W 1.0"], "band": [[0.0, 0.0], [0.1, 0.13], [0.5, 0.55], [1.1, 1.12], [1.5, 1.76], [1.9, 2.67], [2.3, 3.05], [2.6, 2.98], [2.9, 3.03], [3.1, 2.89], [3.2, 2.78]], "other_bands'_tops_eV": ["3.59 (unfinished)"], "moved_with_spin": false, "rise_in_the_cell's_pressure_from_start_to_top_GPa": 2.33}}, {"cell": 3, "took_the_site_of_a_host_atom": "W", "doubts": ["Some of these results are doubtful; see the notes after them."], "solution_energy_eV": {"r²SCAN": 1.89, "PBEsol": 1.87, "RPBE": 1.77}, "barrier_eV": {"r²SCAN": 1.76, "PBEsol": 1.74, "RPBE": 1.55}, "top_over_the_element_eV": {"r²SCAN": 3.65, "PBEsol": 3.6, "RPBE": 3.32}, "end_over_start_eV": {"r²SCAN": -0.43, "PBEsol": -0.41, "RPBE": -0.43}, "log10_of_the_hop's_rate_per_s": {"100 °C": {"r²SCAN": -10.9, "PBEsol": -10.6, "RPBE": -8.0, "spread": 2.9}, "400 °C": {"r²SCAN": 0.0, "PBEsol": 0.1, "RPBE": 1.6, "spread": 1.6}}, "in_r²SCAN": {"start's_distance_from_the_void_Å": 1.4, "at_the_start": {"neighbours": {"Ni": {"count": 8, "shortest_Å": 2.57, "mean_Å": 2.89}, "W": {"count": 8, "shortest_Å": 2.96, "mean_Å": 3.17}}, "charge_e": 1.47, "volume_Å³": 13.0, "moment_μB": 0.0, "atoms_near": "Ni -2.15 1.41 -0.11; Ni 2.26 1.30 -0.25; Ni 0.83 0.52 2.43; Ni 0.58 -0.23 -2.64; Ni -2.48 -1.17 -0.38; W -0.22 2.34 -1.80; W 2.47 -1.31 -1.00; W -0.61 -2.92 0.09; W -2.18 -0.07 2.05; W 2.26 -1.23 1.56; Ni -0.33 -1.68 2.54; W -1.88 -0.36 -2.56; Ni -1.01 2.03 2.37; Ni -0.78 3.38 0.32; W 1.24 2.95 1.55"}, "host_atoms_displaced_over_1_Å_at_the_start": {"Ni": 2, "W": 4}, "rise_in_the_cell's_pressure_on_insertion_GPa": 5.86, "estimated_change_at_a_relaxed_volume_eV": {"solution_energy": -0.5, "barrier": -0.23}, "at_the_top": {"neighbours": {"Ni": {"count": 9, "shortest_Å": 2.53, "mean_Å": 2.98}, "W": {"count": 9, "shortest_Å": 2.9, "mean_Å": 3.25}}, "charge_e": 1.53, "volume_Å³": 13.1, "moment_μB": 0.0, "atoms_near": "Ni -2.48 -0.05 -0.51; Ni -0.90 2.50 0.33; Ni -0.09 -0.45 2.72; Ni 0.80 1.74 2.02; Ni 0.71 0.90 -2.60; W 2.50 0.05 1.48; W 2.70 -0.06 -1.10; W -1.26 -2.65 -0.18; Ni 1.93 2.35 -0.28; W 0.56 -1.65 -2.58; W -2.09 1.19 1.97; Ni -2.37 -1.23 1.73; W -1.76 0.79 -2.67; W 1.98 -2.62 -0.69; Ni 1.65 -2.16 2.08; Ni -0.65 -2.77 2.13"}, "moving_most_across_the_top": "Ni, 2.7 Å from the guest", "at_the_end": {"neighbours": {"Ni": {"count": 8, "shortest_Å": 2.58, "mean_Å": 2.88}, "W": {"count": 10, "shortest_Å": 2.95, "mean_Å": 3.27}}, "charge_e": 1.57, "volume_Å³": 13.0, "moment_μB": 0.0}, "jump_Å": 2.46, "neighbours_left_behind": 6, "other_atoms_that_moved_over_1_Å": ["W 2.6", "W 2.6", "Ni 2.5", "Ni 2.5"], "band": [[0.0, 0.0], [0.3, 0.16], [0.8, 0.83], [1.1, 1.46], [1.2, 1.78], [1.2, 1.59], [1.3, 1.11], [1.7, 0.8], [2.0, 0.14], [2.4, -0.53], [2.5, -0.59]], "other_bands'_tops_eV": ["3.17 (unfinished)"], "moved_with_spin": false, "rise_in_the_cell's_pressure_from_start_to_top_GPa": 1.2}, "notes_on_the_results": {"doubts": ["The motion across the top is chiefly that of other atoms, so the barrier of the hopping atom's own step may differ."]}}, {"cell": 3, "took_the_site_of_a_host_atom": "Ni", "solution_energy_eV": {"r²SCAN": 0.36, "PBEsol": 0.37, "RPBE": 0.37}, "barrier_eV": {"r²SCAN": 2.66, "PBEsol": 2.64, "RPBE": 2.21}, "top_over_the_element_eV": {"r²SCAN": 3.02, "PBEsol": 3.01, "RPBE": 2.58}, "end_over_start_eV": {"r²SCAN": 0.3, "PBEsol": 0.18, "RPBE": 0.18}, "log10_of_the_hop's_rate_per_s": {"100 °C": {"r²SCAN": -23.1, "PBEsol": -22.8, "RPBE": -17.0, "spread": 6.1}, "400 °C": {"r²SCAN": -6.8, "PBEsol": -6.6, "RPBE": -3.4, "spread": 3.4}}, "in_r²SCAN": {"start's_distance_from_the_void_Å": 1.5, "at_the_start": {"neighbours": {"Ni": {"count": 9, "shortest_Å": 2.58, "mean_Å": 2.77}, "W": {"count": 8, "shortest_Å": 3.0, "mean_Å": 3.29}}, "charge_e": 1.55, "volume_Å³": 12.7, "moment_μB": 0.0, "atoms_near": "Ni -1.89 1.53 -0.84; Ni 0.09 0.21 2.62; Ni 0.47 1.89 -1.84; Ni 2.23 0.20 1.54; Ni 0.08 -2.00 -1.90; Ni -1.13 -0.10 -2.54; Ni -1.89 1.30 1.67; Ni 1.47 -0.07 -2.48; W -2.37 -1.71 -0.69; Ni 0.00 -3.02 0.28; W 2.48 -1.69 -0.65; W 1.04 -1.98 2.10; W 0.38 3.09 0.31; W -1.92 -1.40 2.05; W 3.07 0.88 -0.70"}, "host_atoms_displaced_over_1_Å_at_the_start": {"Ni": 2}, "rise_in_the_cell's_pressure_on_insertion_GPa": 5.44, "estimated_change_at_a_relaxed_volume_eV": {"solution_energy": -0.43, "barrier": -0.28}, "at_the_top": {"neighbours": {"Ni": {"count": 10, "shortest_Å": 2.57, "mean_Å": 2.93}, "W": {"count": 7, "shortest_Å": 2.99, "mean_Å": 3.31}}, "charge_e": 1.58, "volume_Å³": 13.5, "moment_μB": 0.0, "atoms_near": "Ni -0.03 0.78 -2.45; Ni 1.84 -1.51 1.29; Ni -0.38 -1.36 2.33; Ni -2.63 -0.29 -0.96; Ni -2.40 -0.57 1.37; Ni 2.55 0.77 1.07; Ni 2.09 1.40 -1.46; W 0.16 2.92 -0.62; W -1.35 -2.67 -0.14; W -0.83 1.04 2.78; Ni 1.03 -1.44 -2.59; W 2.88 -0.82 -1.05; W -2.51 1.96 0.56; Ni -1.80 2.07 -1.78; Ni -1.54 -1.74 -2.57"}, "moving_most_across_the_top": "Ni, 5.1 Å from the guest", "at_the_end": {"neighbours": {"Ni": {"count": 11, "shortest_Å": 2.56, "mean_Å": 2.88}, "W": {"count": 6, "shortest_Å": 2.78, "mean_Å": 3.13}}, "charge_e": 1.56, "volume_Å³": 12.8, "moment_μB": 0.0}, "jump_Å": 2.83, "neighbours_left_behind": 8, "other_atoms_that_moved_over_1_Å": ["W 2.8", "W 2.5", "Ni 2.4", "Ni 2.4"], "band": [[0.0, 0.0], [0.3, 0.8], [1.0, 1.99], [0.9, 1.91], [0.3, 0.71], [0.5, 1.19], [1.3, 2.34], [1.7, 2.57], [2.5, 1.74], [2.7, 0.72], [2.8, 0.13]], "other_bands'_tops_eV": ["3.01", "3.46 (unfinished)"], "moved_with_spin": false, "rise_in_the_cell's_pressure_from_start_to_top_GPa": 1.55}}], "run_times": ["a search for paths on the learned potential PET-MAD-S 1.6 (101 atoms): 4,121 s on 16 vCPUs (Intel Xeon).", "r²SCAN relaxations and elastic bands in our DFT code, for a guest in a void, 7 runs (101 atoms): 32 to 107 s each on one H100.", "searches for saddles and their ends with a learned potential, and not DFT, 6 runs (101 atoms): 2 to 75 s each on one shared H100.", "searches for lower electronic states, and single points in r²SCAN, PBEsol and RPBE, in our DFT code, 7 runs (100 to 101 atoms): 49 to 147 s each on one H100.", "r²SCAN relaxation of an element's crystal in our DFT code (2 atoms): 22 s on 8 vCPUs (AMD EPYC).", "PBEsol relaxation of an element's crystal in our DFT code (2 atoms): 14 s on 8 vCPUs (AMD EPYC).", "RPBE relaxation of an element's crystal in our DFT code (2 atoms): 13 s on 8 vCPUs (AMD EPYC).", "searches for lower electronic states, and single points in r²SCAN, PBEsol and RPBE, in our DFT code, 2 runs (100 atoms): 46 to 49 s each on one H200."]}